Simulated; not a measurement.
{"formula": "Ca2Si5N8", "space_group": "Cc", "property": "band gap", "method": {"name": "HSE06, without phonons or spin–orbit coupling, but for the values that name the coupling", "program": "dft"}, "notes": ["HSE06's band edges were sought on its k-mesh, at points where the ground state's bands lie at or near their edges, and where its own levels pointed to a narrower gap. So a place that symmetry doesn't fix is usually taken from those bands, and is only rough.", "Coordinates of k are in the reciprocal axes of the conventional cell."], "values": {"band_gap_eV": 4.67, "gap_type": "indirect", "valence_top_at": "near k = (1, 0.37, 0)", "conduction_bottom_at": "Γ", "least_direct_gap_eV": 4.88, "least_direct_gap_at": "Γ", "band_gap_with_spin_orbit_eV": 4.67}, "measured": ["The measured optical gap is about 4.96 eV, at an unstated temperature, by diffuse reflection, on a powder, taken here to be of the form with space group Cc (Van den Eeckhout et al., Materials, 2011).", "A measured optical gap includes the effect of vibrations, which usually narrow it, by as much as 1 eV in the widest gaps. The exciton's binding lowers it too, and only some calculations include that. It can lie above a calculated one where the gap is indirect or forbidden, or where it is read from a Tauc plot, which depends on the kind of transition that is assumed.", "Measured: optical gap 4.44 eV (monoclinic)."], "structure": {"cell": {"a": 14.339, "b": 5.6, "c": 9.678, "beta": 112}, "sites": [["Ca", "4a", 0, 0.2361, 0], ["Ca", "4a", 0.1093, 0.2465, 0.6957], ["Si", "4a", 0.0571, 0.1942, 0.3511], ["Si", "4a", 0.2538, 0.0034, 0.0609], ["Si", "4a", 0.2551, 0.2904, 0.3158], ["Si", "4a", 0.3549, 0.4976, 0.124], ["Si", "4a", 0.3618, 0.208, 0.866], ["N", "4a", 0.1283, 0.01, 0.4946], ["N", "4a", 0.1306, 0.3437, 0.271], ["N", "4a", 0.2948, 0.2581, 0.1675], ["N", "4a", 0.2949, 0.0169, 0.4137], ["N", "4a", 0.3028, 0.2475, 0.6736], ["N", "4a", 0.3331, 0.486, 0.9328], ["N", "4a", 0.4803, 0.4969, 0.7156], ["N", "4a", 0.4861, 0.1395, 0.9276]], "relaxed_in": "r²SCAN", "starting_structure": "a calculated one from the Materials Project"}, "ground_state": {"method": "r²SCAN", "program": "dft", "energy_above_hull_meV_per_atom": 0, "band_gap_eV": 3.8, "magnetic_order": "none"}, "notes_on_the_results": {"notes": ["Spin–orbit coupling doesn't change the gap in r²SCAN on this structure, and so is taken not to change HSE06's."], "on_the_method": {"known_error": "In our tests on crystals other than halides to which it gave 4 to 6 eV, HSE06 missed 14 measured band gaps by 0.4 eV on average, nearly always too narrow, and 28 edges of absorption by as much, either way."}}, "run_times": {"this_property": ["HSE06 single point with band energies (30 atoms, 20 k-points, bands at 3 k-points): 2.0 min on 16 vCPUs (AMD EPYC).", "r²SCAN+SOC single point with band energies (30 atoms, 30 k-points, with a search for the band edges): 14 min on 16 vCPUs (AMD EPYC).", "Together these used 4.2 vCPU-hours.", "Of these, the runs added for a study of the band edges with spin–orbit coupling used 3.6 vCPU-hours."]}}